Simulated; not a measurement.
{"property": "binding energies and charge levels of a defect pair", "host": "silicon", "formula": "Si", "space_group": "Fd-3m", "defect": "a vacancy of Si next to an interstitial O", "symbol": "v_Si–O_i", "method": "The defects' values and the gaps are calculated by DFT, and not measured. The main ones are the hybrid HSE06's, with r²SCAN's beside them where those were obtained. The program is the DFT code, a plane-wave PAW code, at 420 eV, with one mean-value k-point in each supercell. In every functional the cell is held at r²SCAN's lattice, and the host's sites and the distances between them are r²SCAN's. At each charge r²SCAN relaxed many starts in the small cell (sites, bonds made or broken, spins and random moves), and the best of those in the main cell. HSE06 then relaxed the best few at the charges that might be stable, with further starts where a carrier might settle on one atom. In the main cell the lowest states' energies add r²SCAN's change from that k-point to a 2×2×2 mesh. Charged cells have Kumagai and Oba's correction (Phys. Rev. B 89, 195205), by our own code, with the static permittivity. Band edges are the perfect crystal's in the same functional, a hybrid's from a coarse mesh plus r²SCAN's change to a fine one, and they aren't shifted to the measured gap. As a check of the size, r²SCAN's lowest structures were relaxed again in the large cell. There is no spin–orbit coupling, dispersion term or vibrational energy. Each run's spin is collinear and fixed. Open shells with no net spin were tried only on dangling bonds in a covalent crystal, or where some moments had turned over by themselves. Holes on separate anions were mostly tried only with parallel spins, so their net spin is undecided.", "known_error": "Against 60 measured levels of pairs, most of them in Si and none a deep one in an oxide, this method's HSE06 missed by 0.09 eV on average and by at most 0.42, so close levels or spins may be in the wrong order, and 14 of the 60 came out metastable or at or beyond a band's edge. Against 18 measured binding energies HSE06 missed by 0.21 eV on average and by at most 0.74, nearly always binding too strongly. Other functionals' values weren't checked against measurements. Levels in wide-gap oxides and nitrides are probably less sure, since they move with the share of exact exchange. The large cell moved about 95% of r²SCAN's levels and bindings by 0.09 eV or less, though it tends to move a layered host's further. Searching 61 defects again, with three times the random moves, found a lower state in HSE06 for 5 of them, by 0.2 to 0.5 eV, and at 7 of 183 stable charges.", "definitions": "The two parts are nearest neighbours of their kinds of site, and an interstitial lies beside its partner or on an atom beside it. A binding energy is the separate parts' energy less the pair's, so it's positive where they attract. At a fixed charge the parts share it in the cheapest way that their counted states allow, which may leave a hole (h⁺) or an electron (e⁻) to the crystal. At a given Fermi level each has its own stable charge, and electrons come and go at that level. A neutral defect is the lowest of its neutral state and its charged ones with their carriers given to the crystal, at the band's edge or self-trapped. Each charge has the lowest sites, shape and spin that were found for it, so a level may join states on unlike sites. Levels are thermodynamic. Stable charges, structures and unlabelled values are HSE06's. A level at or just beyond an edge is of a localised state, and may lie inside the real gap, above all where HSE06's is too narrow. Another functional's values are for the same charges, from its own valence band, and may lie outside its own gap. They're left out where no such state was obtained in it, or its lowest isn't counted. A state isn't counted if a carrier has over 30% of its weight spread on the far half of the atoms, so shallow, hydrogen-like levels are missing, and such a donor or acceptor shows as charged across the gap. Nor is one in which the host breaks down at an extreme charge, by joining its anions with more holes than the parts bring or by further atoms leaving their sites, though most that have a milder charge's shape do count, as do most pairs with v_O at +2. Such states weren't searched in full. A state's energy is its cell's less the perfect cell's, with its electrons exchanged at the valence band's top and no reservoir for its atoms. Its nearest atoms are in Å from its middle. An atom's moment is the spin in its share of the cell, which can be a neighbour's dangling bond's. A small v is a vacancy.", "notes_with_values_in_HSE06_unless_they_name_another_method": ["Some of these results are doubtful; see the notes after them."], "band_gap_eV": {"HSE06": 1.14, "r2SCAN": 0.77}, "binding_energies": {"at_fixed_charge": [{"reaction": "v_Si(+1) + O_i(0) → v_Si–O_i(+1)", "binding_eV": {"HSE06": 1.84, "r2SCAN": 1.71, "r2SCAN_in_the_large_cell": 1.66}}, {"reaction": "v_Si(0) + O_i(0) → v_Si–O_i(0)", "binding_eV": {"HSE06": 1.91, "r2SCAN": 1.87, "r2SCAN_in_the_large_cell": 1.85}}, {"reaction": "v_Si(-1) + O_i(0) → v_Si–O_i(-1)", "binding_eV": {"HSE06": 1.75, "r2SCAN": 1.71, "r2SCAN_in_the_large_cell": 1.7}}], "by_fermi_level_in_HSE06": [{"fermi_level": "the valence band's top", "reaction": "v_Si(+2) + O_i(0) + e⁻ → v_Si–O_i(+1)", "binding_eV": {"HSE06": 1.75}}, {"fermi_level": "mid-gap", "reaction": "v_Si(0) + O_i(0) → v_Si–O_i(0)", "binding_eV": {"HSE06": 1.91}}, {"fermi_level": "the conduction band's bottom", "reaction": "v_Si(-2) + O_i(0) → v_Si–O_i(-1) + e⁻", "binding_eV": {"HSE06": 1.59}}], "between_neutral_defects_in_HSE06": {"binding_eV": {"HSE06": 1.91}, "with_their_carriers_in_the_crystal": []}}, "stable_charges_in_HSE06": [1, 0, -1], "charge_transition_levels": [{"transition": "(+1/0)", "above_valence_band_eV": {"HSE06": 0.08, "r2SCAN": -0.1, "r2SCAN_in_the_large_cell": -0.1}, "below_conduction_band_in_HSE06_eV": 1.06}, {"transition": "(0/-1)", "above_valence_band_eV": {"HSE06": 0.87, "r2SCAN": 0.62, "r2SCAN_in_the_large_cell": 0.63}, "below_conduction_band_in_HSE06_eV": 0.27}], "parts_alone": {"v_Si": {"stable_charges_in_HSE06": [2, 1, 0, -1, -2], "charge_transition_levels": [{"transition": "(+2/+1)", "above_valence_band_eV": {"HSE06": 0.09, "r2SCAN": -0.12, "r2SCAN_in_the_large_cell": -0.12}, "below_conduction_band_in_HSE06_eV": 1.05}, {"transition": "(+1/0)", "above_valence_band_eV": {"HSE06": 0.15, "r2SCAN": 0.06, "r2SCAN_in_the_large_cell": 0.08}, "below_conduction_band_in_HSE06_eV": 1.0}, {"transition": "(0/-1)", "above_valence_band_eV": {"HSE06": 0.71, "r2SCAN": 0.46, "r2SCAN_in_the_large_cell": 0.48}, "below_conduction_band_in_HSE06_eV": 0.43}, {"transition": "(-1/-2)", "above_valence_band_eV": {"HSE06": 0.99, "r2SCAN": 0.79, "r2SCAN_in_the_large_cell": 0.75}, "below_conduction_band_in_HSE06_eV": 0.16}]}, "O_i": {"stable_charges_in_HSE06": [0], "charge_transition_levels": []}}, "states": [{"method": "HSE06, with r²SCAN's change to the finer mesh in its energy", "charge": 2, "stable_for_fermi_levels_eV": null, "net_spin_μB": 0, "structure": "One O lies 0.77 Å from a 4-fold site of Si, with 2 Si at 1.71 Å.", "energy_eV": {"HSE06": 71.481}, "of_which_Kumagai_Oba_correction_eV": 0.309}, {"method": "HSE06, with r²SCAN's change to the finer mesh in its energy", "charge": 1, "stable_for_fermi_levels_eV": [0.0, 0.08], "net_spin_μB": 1, "structure": "One O lies 0.83 Å from a 4-fold site of Si, with 2 Si at 1.70 to 1.71 Å. Its largest moments, in μB, are 0.33 on Si and 0.32 on Si.", "energy_eV": {"HSE06": 71.347}, "of_which_Kumagai_Oba_correction_eV": 0.062, "nearest_atoms": ["O 0.00 0.00 0.00", "Si 1.13 1.13 0.59", "Si -1.13 -1.13 0.59", "Si -1.52 1.52 -2.39", "Si 1.53 -1.52 -2.39"], "next_state_found": {"method": "HSE06, with r²SCAN's change to the finer mesh in its energy", "higher_by_eV": {"HSE06": 0.23}, "net_spin_μB": 1, "structure": "One O lies 0.64 Å from a 4-fold site of Si, with 3 Si at 1.92 to 1.93 Å. Its largest moments, in μB, are 0.51 on Si."}}, {"method": "HSE06, with r²SCAN's change to the finer mesh in its energy", "charge": 0, "stable_for_fermi_levels_eV": [0.08, 0.87], "net_spin_μB": 0, "structure": "One O lies between the sites, with 2 Si at 1.69 Å. A 4-fold site of Si is empty, 1.08 Å from the O.", "energy_eV": {"HSE06": 71.429}, "of_which_Kumagai_Oba_correction_eV": 0, "nearest_atoms": ["O 0.00 0.00 0.54", "Si 1.15 1.15 0.99", "Si -1.15 -1.15 0.98", "Si 1.12 -1.12 -2.01", "Si -1.12 1.12 -2.01", "Si -2.73 0.03 2.25", "Si -0.03 2.73 2.25", "Si 0.03 -2.73 2.25", "Si 2.73 -0.03 2.25"], "next_state_found": {"method": "HSE06, with r²SCAN's change to the finer mesh in its energy", "higher_by_eV": {"HSE06": 0.02}, "net_spin_μB": 0, "structure": "One O lies 0.98 Å from a 4-fold site of Si, with 2 Si at 1.69 Å. Its largest moments, in μB, are 0.42 on Si and -0.42 on Si. With opposed moments it may be a broken-symmetry stand-in, in which case the true spin state and the gaps to other spins may differ."}}, {"method": "HSE06, with r²SCAN's change to the finer mesh in its energy", "charge": -1, "stable_for_fermi_levels_eV": [0.87, 1.14], "net_spin_μB": 1, "structure": "One O lies between the sites, with 2 Si at 1.67 Å. A 4-fold site of Si is empty, 1.13 Å from the O. Its largest moments, in μB, are 0.29 on Si and 0.25 on Si.", "energy_eV": {"HSE06": 72.299}, "of_which_Kumagai_Oba_correction_eV": 0.131, "nearest_atoms": ["O 0.00 0.00 -0.56", "Si -1.15 1.15 -0.94", "Si 1.15 -1.15 -0.94", "Si 1.22 1.22 1.94", "Si -1.23 -1.23 1.94", "Si -2.73 -0.03 -2.20", "Si -0.03 -2.73 -2.20", "Si 0.03 2.73 -2.20", "Si 2.73 0.03 -2.20"], "next_state_found": {"method": "HSE06", "higher_by_eV": {"HSE06": 0.44}, "net_spin_μB": 1, "structure": "One O lies between the sites, with 2 Si at 1.65 Å. A 4-fold site of Si is empty, 2.22 Å from the O. Of the host's other atoms, these have drawn together: Si–Si from 3.85 to 2.58 Å. Of the host's other atoms, these have drawn apart: Si–Si from 2.36 to 3.17 Å. Its largest moments, in μB, are 0.27 on Si and 0.27 on Si."}}, {"method": "HSE06, with r²SCAN's change to the finer mesh in its energy", "charge": -2, "stable_for_fermi_levels_eV": null, "net_spin_μB": 0, "structure": "One O lies between the sites, with 2 Si at 1.66 Å. A 4-fold site of Si is empty, 1.21 Å from the O.", "energy_eV": {"HSE06": 73.698}, "of_which_Kumagai_Oba_correction_eV": 0.454}], "search": {"charges_tried": [-4, -3, -2, -1, 0, 1, 2, 3, 4], "r2SCAN_relaxations_in_the_small_cell": 532, "r2SCAN_relaxations_in_the_main_cell": 50, "HSE06_relaxations": 16}, "host_crystal": {"lattice": "relaxed in r²SCAN", "primitive_cell_Å": ["0.0000 2.7221 -2.7221", "-2.7221 -2.7221 0.0000", "0.0000 2.7221 2.7221"], "atoms_Å": ["Si -2.0415 0.6805 -2.0416", "Si -0.6805 2.0416 2.0416"], "static_permittivity_in_r2SCAN_xx_yy_zz": [11.7, 11.7, 11.7], "supercells": {"small": {"atoms": 64, "nearest_image_Å": 10.9}, "main": {"atoms": 216, "nearest_image_Å": 16.3, "matrix": [[-3, -6, -3], [-3, 0, 3], [-3, 0, -3]], "k_point": [0.23, -0.23, -0.25]}, "large": {"atoms": 512, "nearest_image_Å": 21.8}}}, "notes_on_the_results": {"notes_with_values_in_HSE06_unless_they_name_another_method": ["v_Si(0) has another spin within 0.1 eV, so its spin is undecided.", "v_Si(-1) has another spin within 0.1 eV, so its spin is undecided.", "v_Si(-2) has more of the host's atoms off their sites than at 0, so its further carriers may be held by the rearranged host as much as by the defect."]}, "run_times": ["search of many r²SCAN relaxations, four at a time, in the small cell, 15 runs (63 to 65 atoms): 475 to 1,113 s each on 16 vCPUs (AMD EPYC).", "r²SCAN relaxation, in the main cell, 51 runs: 70 to 446 s each on 8 vCPUs (AMD EPYC).", "HSE06 band edges, in the primitive cell (2 atoms): 7 s on 32 vCPUs (AMD EPYC).", "r²SCAN band edges, in the primitive cell, 2 runs (2 atoms): 6 to 14 s each on 32 vCPUs (AMD EPYC).", "HSE06 relaxation, in the main cell, 17 runs: 7 to 19 s each on one H100.", "r²SCAN single point, in the main cell on 2×2×2 k-points, 17 runs: 87 to 261 s each on 16 vCPUs (AMD EPYC).", "r²SCAN single point, in the main cell, 9 runs: 59 to 194 s each on 8 vCPUs (AMD EPYC).", "r²SCAN relaxation, in the large cell: 113 s on 32 vCPUs (AMD EPYC).", "r²SCAN relaxation, in the large cell, 4 runs: 10 to 18 s each on one H100."]}